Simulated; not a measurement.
{"formula": "Bi2Te2O5(TeO3)2", "space_group": "P2_1/c", "property": "Seebeck coefficient against doping and temperature", "of": {"carriers": "holes"}, "method": {"name": "Boltzmann equation at a constant relaxation time, on r²SCAN's bands with spin–orbit coupling", "program": "The DFT code and BoltzTraP2 26.3.1", "known_error": "In our only tests with gaps over 1 eV in r²SCAN, on three oxides and TiCoSb, whose gaps reach 2.2 eV, it fell short of all 14 measured coefficients, typically by a third. Our checks add no k-points between the lines that a note describes, so a value can occasionally be off by several times what they show, above all where many bands cross near an edge, as in a supercell."}, "notes": ["Each mass is that of one parabolic band with as many holes and the same conductivity or Seebeck coefficient.", "The values without an axis are for grains of all orientations side by side. In so low a symmetry the axes are the conductivity's principal ones, which are found anew at each doping and temperature.", "While one sign of carrier conducts, the coefficient depends on how the relaxation time changes with energy, and not on its length. The second set of values has scattering in proportion to the density of states, which in doped crystals missed measurements by more, nearly always falling short, and sometimes had the wrong sign.", "The highest power factor is sought among the dopings of 10¹⁷ to 10²¹ per cm³ that give the coefficient the carriers' own sign, and leave the Fermi level within 0.5 eV of the gap.", "Doping only moves the Fermi level in the static crystal's bands, which is crude at 10²¹ per cm³. Phonon drag and polarons are left out, and whether the crystal can be so doped or so heated isn't calculated.", "The remaining notes are on the crystal's structure and ground state.", "Without spin–orbit coupling, the gap in r²SCAN of a compound of Pb, Bi or Po can be far wider than the real one, as it is in PbTe and Bi₂Te₃.", "With spin–orbit coupling a gap in r²SCAN is usually too narrow, so it needn't be nearer the real one than the gap without."], "caution": "Some of these results are doubtful; see the notes after them.", "structure": {"cell": {"a": 7.019, "b": 8.015, "c": 19.64, "beta": 105.76}, "sites": [["Bi", "4e", 0.143, 0.1183, 0.0778], ["Bi", "4e", 0.347, 0.6106, 0.915], ["Te", "4e", 0.0351, 0.1643, 0.2542], ["Te", "4e", 0.1827, 0.6431, 0.0722], ["Te", "4e", 0.3395, 0.1197, 0.926], ["Te", "4e", 0.4874, 0.0846, 0.7424], ["O", "4e", 0.0571, 0.6762, 0.9702], ["O", "4e", 0.0637, 0.6466, 0.3444], ["O", "4e", 0.0991, 0.0717, 0.958], ["O", "4e", 0.2062, 0.5226, 0.7666], ["O", "4e", 0.2077, 0.154, 0.7493], ["O", "4e", 0.2439, 0.169, 0.3925], ["O", "4e", 0.321, 0.6544, 0.5836], ["O", "4e", 0.3673, 0.519, 0.0373], ["O", "4e", 0.3856, 0.6033, 0.1885], ["O", "4e", 0.4616, 0.1724, 0.0218], ["O", "4e", 0.4765, 0.224, 0.6649]], "relaxed_in": "r²SCAN", "starting_structure": "a measured one from the Crystallography Open Database"}, "values": {"net_doping_per_cm3": [1e+18, 1e+19, 1e+20, 1e+21], "seebeck_coefficient_microvolt_per_K": {"300 K": [680, 481, 284, 94], "600 K": [742, 544, 346, 151], "900 K": [778, 579, 381, 184]}, "seebeck_coefficient_with_scattering_by_density_of_states_microvolt_per_K": {"300 K": [644, 446, 250, 67], "600 K": [716, 517, 320, 128], "900 K": [756, 558, 359, 164]}, "seebeck_coefficient_by_axis_microvolt_per_K": {"best conducting": {"300 K": [692, 493, 295, 91], "600 K": [742, 544, 345, 147], "900 K": [777, 578, 380, 183]}, "second": {"300 K": [672, 473, 276, 85], "600 K": [736, 537, 339, 146], "900 K": [773, 575, 377, 181]}, "third": {"300 K": [671, 473, 280, null], "600 K": [null, null, null, null], "900 K": [null, null, null, null]}}, "conductivity_over_relaxation_time_1e18_per_ohm_m_s": {"300 K": [0.0046, 0.046, 0.45, 3.6], "600 K": [0.0032, 0.031, 0.31, 2.6], "900 K": [0.0024, 0.024, 0.24, 2.1]}, "conductivity_over_relaxation_time_by_axis_1e18_per_ohm_m_s": {"best conducting": {"300 K": [0.0056, 0.056, 0.56, 4.8], "600 K": [0.004, 0.04, 0.39, 3.4], "900 K": [0.003, 0.03, 0.3, 2.7]}, "second": {"300 K": [0.0054, 0.054, 0.53, 3.9], "600 K": [0.0035, 0.035, 0.34, 2.9], "900 K": [0.0026, 0.026, 0.26, 2.3]}, "third": {"300 K": [0.0027, 0.027, 0.25, null], "600 K": [null, null, null, null], "900 K": [null, null, null, null]}}, "fermi_level_below_the_valence_band_top_eV": {"300 K": [-0.15, -0.09, -0.03, 0.05], "600 K": [-0.35, -0.23, -0.11, 0.02], "900 K": [-0.57, -0.39, -0.21, -0.02]}, "conductivity_mass_in_electron_masses": {"300 K": [6.2, 6.2, 6.3, 7.8], "600 K": [8.9, 9.0, 9.1, 11], "900 K": [12, 12, 12, 13]}, "seebeck_mass_in_electron_masses": {"300 K": [4.2, 4.2, 4.2, 3.4], "600 K": [3.4, 3.4, 3.4, 3.1], "900 K": [3.0, 3.0, 3.0, 2.8]}, "highest_power_factor_over_relaxation_time_1e10_W_per_m_K2_s": {"300 K": 4.8, "600 K": 6.3, "900 K": 7.1}, "doping_at_that_power_factor_per_cm3": {"300 K": 3e+20, "600 K": 6e+20, "900 K": 9e+20}, "seebeck_coefficient_at_that_power_factor_microvolt_per_K": {"300 K": 182, "600 K": 189, "900 K": 191}, "gap_of_these_bands_eV": 3.05}, "ground_state": {"method": "r²SCAN", "program": "dft", "energy_above_hull_meV_per_atom": 0, "magnetic_order": "none"}, "notes_on_the_results": {"notes": ["The holes are so heavy that they may hop rather than move in bands, which the calculation assumes.", "The bands have a gap of 3.05 eV, against a gap of 3.32 eV without spin–orbit coupling.", "The sums count the calculated bands' states within 1.2 eV of the band edges, with BoltzTraP2's limit on the Fermi function's argument (fd._FD_XMAX) set to 60. For the second set, our script finds the mean squared velocity at each energy in bins of 0.005 meV, on up to eight randomly shifted k-meshes.", "BoltzTraP2 interpolated the bands from 385 k-points that symmetry leaves distinct, and misses further points near the edges by about 2 meV. The crystal's lattice planes lie up to 18.9 Å apart, so each k-point near a band edge was put on a line of 16 across the zone, at right angles to those planes. As a check, the sums were repeated with lines of half as many, and with a Fourier series that is smoother from one line to the next, each time with other random shifts. That changes the given tables of Seebeck coefficients and conductivities by 5% or less, with a coefficient's size taken as at least 86 μV/K and at most 500. Any that it changes by over 5%, or doesn't give, is null, as is an axis's coefficient wherever its conductivity is. So is any mass or power factor that rests on one, or itself changes by over 10%, or whose best doping isn't settled.", "The remaining notes are on the crystal's structure and ground state.", "The ground state's band edges weren't searched for again with spin–orbit coupling, so its gap with that may be too wide."]}, "run_times": {"this_property": ["r²SCAN+SOC single point with band energies, 2 runs (68 atoms, 12 k-points): 3.4 min (bands at 51 k-points) and 5.2 min (bands at 15 k-points) on 16 vCPUs.", "r²SCAN+SOC single point with band energies, 6 runs (68 atoms, 12 k-points): from 7.2 min to 20 min (both of those: bands at 59 k-points) on 16 vCPUs (Intel Xeon), summing to 72 min.", "BoltzTraP2, band interpolation and Boltzmann transport, 3 runs (68 atoms, 41 bands): from 22 s (197 irreducible k-points) to 78 s (385 irreducible k-points) on 4 vCPUs (AMD EPYC), summing to 2.5 min.", "Together these used 22 vCPU-hours."]}}